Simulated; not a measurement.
{"material": "amorphous Hf₅₀La₃₉Zr₁₁ oxynitride with 13% N", "nominal_atomic_percent": {"Hf": 18.55, "La": 14.47, "N": 8.18, "O": 54.72, "Zr": 4.08}, "how_its_cells_were_made": "The learned potential PET-MAD-S 1.6 cooled 6 melts of about 97 atoms (starting temperature 4300 to 4500 K) at 96 to 99 K/ps, with its pressure corrected to DFT's, to 45% of their starting temperature, and then to 300 K in a few ps. VASP, in r²SCAN+rVV10 without spin, then relaxed each glass's atoms and volume at 0 K. Springs kept the hot anions from pairing. So fast a quench leaves more disorder than a real glass has, and the composition may really crystallise or unmix.", "cells": 6, "density": {"method": "The volume that VASP's r²SCAN+rVV10 gave after the learned potential's quench.", "known_error": "It was 4% from the measured density (root mean square) in 45 oxide glasses and dense films.", "g_per_cm3": 7.77}, "thermal_conductivity": {"method": "Calculated by the harmonic theory of Allen and Feldman, in r²SCAN+rVV10 without spin, by our plane-wave PAW DFT code. That relaxed each cell's atoms again at its volume, to 0.003 eV/Å, and found its force constants by perturbation theory, at 500 eV and Γ. They were interpolated to 4×4×4 wavevectors, with the long-ranged forces of the Born charges. A mode's diffusivity sums its couplings to the others by the heat flux, and we gave that sum's delta function a Gaussian's standard deviation of 0.98 to 1 meV, which is four spacings of the lower half of the modes. The modes have Bose–Einstein statistics, and the structure is frozen at every temperature. Anharmonicity, the long free paths of sound waves, any electrons' heat and a film's interfaces are left out.", "known_error": "It usually reads low, and it failed its check on films. For about 55 bulk oxide glasses at room temperature, it gave a median 0.8 of the measured value, and 0.65 to 1.1 for eight in ten. About a quarter of those were measured as diffusivities, which we multiplied by our own heat capacities. For 19 oxide and nitride films the median was 0.8 too, but that range was 0.5 to 1.6, and it predicted the changes between one laboratory's films no better than assuming none. In–Zn and In–Ga–Zn oxides read 0.45 to 0.75, and no oxide of Hf or Zr could be checked. Other temperatures are nearly unchecked, and the cold values can be much lower still, as Si₃N₄'s was at 100 K.", "numerical_tests": "In tests on three to fourteen oxide cells each, other k-points, a higher cutoff or HSE06 moved the value at 300 K by under 2%. Twice the atoms moved Al₂O₃'s by 2%, and SiO₂'s by −1 ± 8%. VASP's force constants, with our own sum, agreed within 3% in two cells.", "cautions": ["Some of these results are doubtful; see the notes after them."], "at_300_k_w_per_m_k": 0.762, "its_standard_error_over_the_cells": 0.01, "by_cell_at_300_k_w_per_m_k": {"1": 0.751, "2": 0.726, "3": 0.771, "4": 0.735, "5": 0.815, "6": 0.771}, "thermal_diffusivity_at_300_k_mm2_per_s": 0.331, "by_temperature_w_per_m_k": {"100 K": 0.41, "150 K": 0.548, "200 K": 0.646, "250 K": 0.715, "300 K": 0.762, "400 K": 0.819, "500 K": 0.849, "600 K": 0.868}, "notes_on_the_results": {"cautions": ["In cells 5 and 6, the Bragg reflections are near or over our limit for a glass, so there may be some crystalline order.", "In cell 4, some interpolated modes away from Γ are imaginary, and are left out."]}}, "minimum_thermal_conductivity": {"method": "Cahill and Pohl's formula, for comparison, with the speeds of sound from Voigt's averages of VASP's r²SCAN+rVV10 elastic constants. For those a learned potential proposed how the ions follow a strain.", "known_error": "For about 75 oxides and nitrides, the value at 300 K was a median 1.0 times the measured one, and 0.7 to 1.6 for eight in ten. Such cells' Young's moduli average about a fifth under the measured ones, so the speeds are probably a tenth low.", "longitudinal_and_transverse_speeds_km_per_s": [4.65, 2.39], "at_300_k_w_per_m_k": 0.82, "at_high_temperature_w_per_m_k": 0.89}, "thermodynamics": {"method": "Our harmonic sums over the same r²SCAN+rVV10 modes of our DFT code, at constant volume.", "known_error": "They weren't checked against measurements. They leave out anharmonicity, expansion, the glass transition and the configurational entropy.", "heat_capacity_j_per_g_k": {"100 K": 0.137, "150 K": 0.197, "200 K": 0.242, "250 K": 0.274, "300 K": 0.296, "400 K": 0.325, "500 K": 0.34, "600 K": 0.349}, "vibrational_entropy_at_300_k_j_per_k_and_mole_of_atoms": 22.7, "zero_point_energy_mev_per_atom": 60.4}, "vibrations": {"method": "Our sums over the same harmonic r²SCAN+rVV10 modes and Allen–Feldman diffusivities of our DFT code, with the cells pooled. A participation ratio is 1 where all atoms share a mode's energy equally.", "known_error": "They weren't checked against measurements. In four cells of various glasses, VASP's wavenumbers agreed within about 5 cm⁻¹ (root mean square). So small a cell describes the lowest band poorly, and overstates a localised mode's participation ratio.", "columns": ["per cent of the modes", "their mean diffusivity in mm²/s", "per cent of the conductivity at 300 K", "their mean participation ratio at Γ", "per cent of the infrared intensity at Γ, by the Born charges of every cell"], "by_wavenumber_per_cm": {"0 to 50": [2.4, 0.775, 7.2, 0.18, 0.2], "50 to 100": [10.0, 0.459, 17.3, 0.26, 1.2], "100 to 150": [12.0, 0.393, 17.5, 0.28, 2.6], "150 to 200": [9.9, 0.305, 10.9, 0.34, 5.0], "200 to 250": [8.3, 0.233, 6.7, 0.36, 8.7], "250 to 300": [7.9, 0.255, 6.6, 0.32, 14.8], "300 to 350": [7.5, 0.305, 7.1, 0.32, 17.4], "350 to 400": [7.2, 0.31, 6.5, 0.32, 13.0], "400 to 450": [6.7, 0.298, 5.4, 0.3, 9.6], "450 to 500": [6.3, 0.295, 4.7, 0.29, 9.1], "500 to 550": [6.1, 0.284, 4.0, 0.28, 6.9], "550 to 600": [5.0, 0.263, 2.7, 0.26, 4.8], "600 to 650": [3.0, 0.257, 1.4, 0.23, 2.7], "650 to 700": [3.0, 0.224, 1.2, 0.21, 1.4], "700 to 750": [2.6, 0.125, 0.5, 0.14, 1.1], "750 to 800": [1.3, 0.064, 0.1, 0.06, 0.8], "800 to 850": [0.6, 0.039, 0.0, 0.03, 0.5], "850 to 900": [0.1, 0.006, 0.0, 0.03, 0.1]}}, "dielectric_response": {"method": "Perturbation theory in r²SCAN+rVV10 by our DFT code, on a shifted 2×2×2 mesh, with the ions' part from the harmonic modes at Γ. One soft mode can dominate that part in a cell, so these are medians over every cell.", "known_error": "These weren't themselves checked against measurements. In 356 oxide cells both constants were a median 2% above those of a method in VASP, whose static constant erred by about 25% against measured oxides. That one was 1.6 to 1.8 times too high for five of nine films with much La or Zr, and only 0.4 to 0.6 of the four highest measured constants, those of Nb₂O₅, SrTa₂O₆, LaLuO₃ and a bismuth borate.", "electronic_dielectric_constant": 4.71, "static_dielectric_constant": 23.2, "mean_born_charges_e": {"Hf": 4.73, "La": 4.24, "N": -3.16, "O": -2.62, "Zr": 4.82}}, "run_times": ["r²SCAN+rVV10 relaxation, perturbation theory with a field and Allen–Feldman sums in our DFT code, 6 runs (97 atoms): 755 to 847 s each on 16 vCPUs (AMD EPYC)."]}